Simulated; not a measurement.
{"formula": "YNiGe", "space_group": "Pnma", "property": "surface energy and work function", "of": {"face": "(0 0 1)", "terminations": ["half a plane of Y, with Y at 0.62 Å beneath it as cut", "half a plane of Y, with NiGe at 0.89 Å beneath it as cut"]}, "method": {"name": "r²SCAN on a slab", "program": "dft", "known_error": "In our r²SCAN tests, work functions were 0.2 eV too low on average and up to 0.7 (37 faces of 16 crystals), and five elements' mean surface energies within 21% of measurement; compounds' are untested."}, "notes": ["The slab has no spin, so any moment that Ni would take up at the face is left out.", "The surface stress is rough: in our test on one face of a metal, it went from 0.8 to 1.9 N/m with the mesh and the thickness.", "The cut leaves half of one plane on each side, and a face that ends in a whole plane can have very different values.", "The cut breaks 20.6 Y–Ge (2.94 to 3.06 Å), 20.6 Y–Ni (2.90 to 3.18 Å), 6.9 Ni–Ge (2.52 Å) and 6.9 Y–Y (3.52 to 3.67 Å) bonds per nm², for the two new faces together.", "The slab's two sides differ, so its energy and stress are their means, and any pair of numbers is in the order of the terminations.", "The slab is bare and stoichiometric. A learned potential (PET-OMat) chose its cut and starting positions, from which r²SCAN relaxed it, with its middle held. A reconstruction may have been missed, and no other thickness was tried."], "structure": {"cell": {"a": 6.933, "b": 4.208, "c": 7.252}, "sites": [["Y", "4c", 0.0076, 0.25, 0.2074], ["Ni", "4c", 0.3089, 0.25, 0.9191], ["Ge", "4c", 0.1978, 0.25, 0.5888]], "relaxed_in": "r²SCAN", "starting_structure": "a calculated one from the Materials Project", "slab": {"atoms": 48, "thickness_A": 14.5, "surface_cell": {"a": 4.21, "b": 13.87, "gamma": 90.0}}}, "values": {"mean_surface_energy_J_per_m2": 1.76, "work_function_eV": [2.85, 3.63], "mean_tensile_surface_stress_averaged_over_directions_N_per_m": 1.4, "outer_atoms_move_out_from_slab_middle_A": [{"Y": -0.39}, {"Y": -0.08}]}, "ground_state": {"method": "r²SCAN", "program": "dft", "energy_above_hull_meV_per_atom": 0, "magnetic_order": "none"}, "notes_on_the_results": {"notes": ["Another cut of this face gives 1.76 J/m², as the mean of its two sides.", "Another cut of this face gives 1.87 J/m²."]}, "run_times": {"this_property": ["The learned potential PET-OMat, first guess at the structure, which DFT may not use (12 atoms): 9 s on 4 vCPUs (Intel Xeon).", "The learned potential PET-OMat, screening and relaxations of candidate slabs, 3 runs (at most 112 atoms): from 41 s (1 face) to 3.7 min (14 faces) on 16 vCPUs (AMD EPYC), summing to 5.3 min.", "r²SCAN relaxation in a fixed cell (36 atoms, 36 k-points, cell with vacuum, 5 steps): 4 s on one H100 GPU.", "r²SCAN single point (36 atoms, 78 k-points, cell with vacuum): 4 s on one H100 GPU.", "r²SCAN single point (12 atoms, 1,014 k-points): 52 s on 4 vCPUs (AMD EPYC).", "r²SCAN relaxation in a fixed cell, 4 runs (cell with vacuum): from 32 s (24 atoms, 45 k-points, 5 steps) to 2.0 min (48 atoms, 27 k-points, 7 steps) on 16 vCPUs (AMD EPYC), summing to 4.5 min.", "r²SCAN single point, 7 runs: from 19 s (12 atoms, 936 k-points) to 1.9 min (48 atoms, 52 k-points, cell with vacuum) on 16 vCPUs (AMD EPYC), summing to 5.5 min.", "Together these used 4.1 vCPU-hours and 9 s of an H100.", "These runs were for 5 cuts of its faces together."]}}